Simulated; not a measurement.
{"formula": "La3Mg2Sb3O14", "space_group": "R-3m", "property": "Bader charges", "method": {"name": "r²SCAN, with Bader's analysis of the density", "program": "our DFT code", "known_error": "In our tests on over 100 crystals, our DFT code's and VASP's mean charges of an element differed by 0.01 e in the median, and by about 0.3 e at most, in perchlorates, where our DFT code's match a calculation with all the electrons."}, "notes": ["Sites are numbered by element in the order of the structure's list, and are given only where an element's atoms differ by 0.05 e or more.", "A Bader charge is not an oxidation state: in a salt it's usually smaller, and in an alloy it also counts how the atoms share the space.", "Our own script averages the atoms' charges, and gives any maximum of the density on a bond between two like atoms of a non-metal or metalloid to those atoms.", "The values leave out spin–orbit coupling.", "The remaining notes are on the crystal's structure and ground state.", "The gap in r²SCAN is typically 20 to 30% too narrow, by our tests."], "caution": "The crystal's structure or ground state is in some doubt; see the notes after the results.", "values": {"mean_charges_e": {"La": 2.18, "Mg": 1.78, "Sb": 3.08, "O": -1.38}, "charges_of_unlike_sites_e": {"O1": -1.46, "O2": -1.36, "O3": -1.37}, "mean_basin_volumes_Å3": {"La": 17.8, "Mg": 5.3, "Sb": 9.0, "O": 14.1}}, "structure": {"cell": {"a": 7.497, "c": 17.744}, "sites": [["La", "9d", 0.5, 0, 0.5], ["Mg", "3a", 0, 0, 0], ["Mg", "3b", 0, 0, 0.5], ["Sb", "9e", 0.5, 0, 0], ["O", "6c", 0, 0, 0.111], ["O", "18h", 0.1327, 0.8673, 0.687], ["O", "18h", 0.1422, 0.8578, 0.4413]], "relaxed_in": "r²SCAN", "starting_structure": "a calculated one from the Open Quantum Materials Database"}, "ground_state": {"method": "r²SCAN", "program": "our DFT code", "energy_above_hull_meV_per_atom": 7, "magnetic_order": "none"}, "notes_on_the_results": {"notes": ["The remaining notes are on the crystal's structure and ground state.", "The crystal lies 7 meV per atom above another structure of this formula, one from our own calculations in space group Cm."]}, "run_times": {"this_property": ["Our DFT code, r²SCAN single point with Bader charges (22 atoms, 5×5×5 k-mesh): 28 s on 4 vCPUs (AMD EPYC)."]}}